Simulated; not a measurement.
{"material": "amorphous Ho₀.₇Si₀.₃O₁.₆₅ on GaN", "family": "amorphous insulators on GaN and silicon carbide", "design": {"channel": "GaN", "host": "Ho", "guest": "Si", "share": 0.3, "nitrogen": 0}, "what": "one cell of amorphous Ho₀.₇Si₀.₃O₁.₆₅", "formula": "Ho28O66Si12", "method": "Quenched from the melt with the learned potential PET-MAD, which also gave the vibrations, and relaxed with its cell in r²SCAN (our DFT code). The gap with vibrations is from one snapshot, so its difference from the gap at rest is noisy. A gap is at Γ. It passes over one filled level for every 20 anions, and up to as many empty ones that are spread over fewer than ten atoms. The optical permittivity is from r²SCAN in VASP.", "check_against_measurements": {"summary": "Barriers for holes were compared with 18 photoemission values from three groups, mostly of simple oxides on GaN. A change of insulator within one group's values was 0.63 eV off, against 1.03 eV for predicting no change, but among the metal oxides alone it was hardly better than predicting no change. Barriers for electrons failed the same check (1.6 eV off, no better than no change), and oxynitrides, the interface's own dipole and the other properties are unchecked.", "properties": {"barrier for holes": {"bar": "missed, with an error in a change of 0.63 eV, where 0.5 was allowed and predicting no change gives 1.03", "least_change_taken_as_resolved": "0.65 eV"}}, "failed": {"barrier for electrons": "an error in a change of 1.63 eV, against a bar of 0.50 and 1.60 for predicting no change"}}, "known_limit": "Against 12 measured cases on GaN and SiC, ten of this method's conduction edges were within about 0.8 eV, as often high as low. MgO's was about 3 eV too low, and that of an oxide of Al and Ti 1.5 eV too high. So a change in the barrier for electrons between insulators was no better than predicting none. Where our DFT code holds a lanthanide's 4f shell in the core, it uses pslibrary's PAW files with an added f projector. That projector was set by agreement with VASP, so a repeat in VASP isn't wholly independent.", "caveats": ["The learned potential treated Ho as Y. DFT has Ho with its 4f shell in the core, so the edges leave out any 4f levels.", "By our own rule, a cell is partly crystallised if its cations' strongest Bragg peak is over half a perfect crystal's. Glassy ones have 0.15 to 0.4 of it, and some lie between.", "The hybrid's gaps of these glasses can miss those of real films by about 2 eV either way. Silica's is 9.9 eV against a measured 8.9 (Afanas'ev and Stesmans, 2000), and MgO's barriers on GaN are 2.3 eV for holes and 0.1 for electrons, against a measured 1.2 and 2.8 (Supardan and colleagues, 2019)."], "quench_ps": 13.8, "partly_crystallised": false, "density_g_cm3": 6.902, "optical_permittivity_zz": 3.347, "gap_ev": {"r2scan": 4.439, "hse06": 5.476, "dielectric_dependent_pbe0": 6.67, "dielectric_dependent_pbe0_with_vibrations": 6.275}, "cations": {"Ho": {"anions_around": 6.607, "median_bond_angstrom": 2.281}, "Si": {"anions_around": 4.0, "median_bond_angstrom": 1.629}}, "largest_force_left_ev_angstrom": 0.048, "structure_from_learned_potential": {"lattice_angstrom": [[11.379, 0.0, 0.0], [0.0, 11.379, 0.0], [0.0, 0.0, 11.379]], "sites_fractional": [["Ho", 0.97, 0.5007, 0.0794], ["O", 0.1058, 0.5288, 0.4071], ["O", 0.4266, 0.264, 0.0841], ["Ho", 0.0781, 0.1888, 0.5689], ["Si", 0.0166, 0.8231, 0.8089], ["O", 0.7236, 0.3656, 0.2904], ["O", 0.7153, 0.6375, 0.7188], ["Si", 0.7862, 0.4046, 0.5782], ["O", 0.9441, 0.7028, 0.8324], ["O", 0.4231, 0.0053, 0.4031], ["O", 0.3178, 0.557, 0.5279], ["O", 0.9241, 0.3371, 0.1787], ["O", 0.268, 0.3583, 0.855], ["O", 0.5983, 0.2383, 0.5042], ["Si", 0.7164, 0.9483, 0.6272], ["Ho", 0.2506, 0.4248, 0.6765], ["Si", 0.3853, 0.6861, 0.5135], ["O", 0.0505, 0.4255, 0.9271], ["Ho", 0.1378, 0.663, 0.5644], ["Ho", 0.553, 0.5429, 0.7012], ["O", 0.6998, 0.9153, 0.2584], ["Ho", 0.3457, 0.6554, 0.176], ["Ho", 0.7593, 0.7744, 0.8341], ["Si", 0.5974, 0.7149, 0.0502], ["O", 0.6039, 0.4531, 0.8823], ["O", 0.983, 0.0494, 0.0453], ["O", 0.2504, 0.2832, 0.5482], ["Ho", 0.9398, 0.4285, 0.3743], ["O", 0.1312, 0.8576, 0.8822], ["O", 0.2971, 0.7779, 0.5802], ["O", 0.3179, 0.7055, 0.9891], ["O", 0.4082, 0.4501, 0.2618], ["Ho", 0.4922, 0.0027, 0.832], ["Ho", 0.454, 0.3326, 0.8853], ["O", 0.1234, 0.0088, 0.2432], ["Si", 0.6962, 0.4784, 0.9864], ["O", 0.6635, 0.4705, 0.5358], ["O", 0.7568, 0.0557, 0.9494], ["O", 0.3765, 0.8476, 0.8136], ["Ho", 0.117, 0.2304, 0.8706], ["Ho", 0.8026, 0.7499, 0.2321], ["O", 0.353, 0.0856, 0.2091], ["Ho", 0.1158, 0.9002, 0.0812], ["Ho", 0.216, 0.5387, 0.9327], ["Ho", 0.7567, 0.6733, 0.5245], ["Si", 0.4418, 0.1187, 0.3189], ["O", 0.2666, 0.1167, 0.9846], ["Ho", 0.0673, 0.686, 0.2764], ["O", 0.6478, 0.949, 0.5029], ["O", 0.5417, 0.7247, 0.916], ["Si", 0.7834, 0.3046, 0.1776], ["Ho", 0.2426, 0.922, 0.3647], ["Ho", 0.6643, 0.0323, 0.1214], ["O", 0.0666, 0.2779, 0.3783], ["Ho", 0.5572, 0.8385, 0.3631], ["O", 0.387, 0.7283, 0.3743], ["O", 0.6469, 0.9228, 0.7499], ["O", 0.0558, 0.8266, 0.6696], ["O", 0.7756, 0.0792, 0.6317], ["O", 0.37, 0.4762, 0.0418], ["O", 0.5118, 0.7565, 0.1538], ["O", 0.3878, 0.0528, 0.6878], ["O", 0.6386, 0.5777, 0.0752], ["O", 0.2277, 0.3334, 0.184], ["O", 0.7151, 0.7936, 0.0367], ["O", 0.9169, 0.0689, 0.4094], ["O", 0.576, 0.1317, 0.2747], ["O", 0.1158, 0.7923, 0.4268], ["O", 0.5575, 0.1867, 0.815], ["Ho", 0.9734, 0.9047, 0.4973], ["O", 0.4453, 0.3744, 0.6886], ["O", 0.1317, 0.5702, 0.735], ["Si", 0.3985, 0.723, 0.8742], ["Si", 0.3542, 0.3792, 0.1446], ["O", 0.3839, 0.6021, 0.7977], ["O", 0.884, 0.5136, 0.5591], ["O", 0.8934, 0.7552, 0.4056], ["O", 0.9743, 0.7936, 0.1466], ["O", 0.8234, 0.524, 0.9452], ["O", 0.5187, 0.6836, 0.5626], ["O", 0.0637, 0.3374, 0.6994], ["O", 0.1347, 0.1036, 0.7363], ["O", 0.1504, 0.0106, 0.5165], ["O", 0.7172, 0.3517, 0.058], ["Ho", 0.7443, 0.1937, 0.7827], ["Ho", 0.5636, 0.382, 0.3847], ["O", 0.9051, 0.571, 0.2454], ["O", 0.914, 0.9247, 0.8494], ["O", 0.787, 0.3708, 0.7161], ["O", 0.8366, 0.3008, 0.4951], ["Ho", 0.2302, 0.9425, 0.6957], ["O", 0.4023, 0.2432, 0.3786], ["Ho", 0.9532, 0.4911, 0.7737], ["Ho", 0.9982, 0.1414, 0.2481], ["Si", 0.8993, 0.0478, 0.9311], ["Ho", 0.2338, 0.3745, 0.3745], ["O", 0.1432, 0.5779, 0.1158], ["O", 0.2246, 0.7955, 0.208], ["O", 0.8144, 0.8439, 0.6239], ["O", 0.6664, 0.6873, 0.3597], ["Ho", 0.7311, 0.1253, 0.4239], ["O", 0.7906, 0.1634, 0.1971], ["O", 0.9237, 0.1681, 0.8577], ["Si", 0.3747, 0.1241, 0.0729], ["Ho", 0.4304, 0.2031, 0.588], ["O", 0.4881, 0.0473, 0.028]]}, "structure_after_r2scan": {"lattice_angstrom": [[11.6, 0.192, -0.144], [0.192, 10.999, -0.331], [-0.144, -0.331, 11.35]], "sites_fractional": [["Ho", 0.9601, 0.4714, 0.0712], ["O", 0.1024, 0.5197, 0.4123], ["O", 0.4499, 0.2797, 0.0934], ["Ho", 0.078, 0.1829, 0.5545], ["Si", 0.0209, 0.8033, 0.8114], ["O", 0.7086, 0.3821, 0.2812], ["O", 0.7033, 0.6437, 0.7275], ["Si", 0.7801, 0.3963, 0.573], ["O", 0.9284, 0.6963, 0.8034], ["O", 0.3986, 0.0169, 0.3979], ["O", 0.3219, 0.5562, 0.5147], ["O", 0.9167, 0.3195, 0.1871], ["O", 0.2612, 0.3761, 0.8457], ["O", 0.5952, 0.2359, 0.4835], ["Si", 0.7118, 0.9608, 0.6381], ["Ho", 0.2519, 0.4244, 0.6693], ["Si", 0.3924, 0.6864, 0.507], ["O", 0.0436, 0.4334, 0.9095], ["Ho", 0.1491, 0.6618, 0.5613], ["Ho", 0.5492, 0.5418, 0.7077], ["O", 0.7273, 0.9216, 0.2825], ["Ho", 0.372, 0.6617, 0.1794], ["Ho", 0.7602, 0.7882, 0.8351], ["Si", 0.5994, 0.7306, 0.0502], ["O", 0.6018, 0.4467, 0.8822], ["O", 0.9914, 0.0404, 0.0612], ["O", 0.252, 0.2724, 0.5361], ["Ho", 0.9375, 0.4261, 0.3772], ["O", 0.1179, 0.7817, 0.9112], ["O", 0.2993, 0.7856, 0.5668], ["O", 0.3259, 0.7199, 0.001], ["O", 0.4073, 0.4702, 0.2619], ["Ho", 0.4854, 0.0152, 0.8286], ["Ho", 0.4418, 0.3338, 0.8808], ["O", 0.1367, 0.0034, 0.2501], ["Si", 0.6949, 0.48, 0.9855], ["O", 0.6568, 0.468, 0.5411], ["O", 0.7736, 0.0542, 0.9573], ["O", 0.3616, 0.8611, 0.8217], ["Ho", 0.1169, 0.2486, 0.8522], ["Ho", 0.8036, 0.7381, 0.2541], ["O", 0.3542, 0.0913, 0.1791], ["Ho", 0.1081, 0.8723, 0.098], ["Ho", 0.1982, 0.5655, 0.93], ["Ho", 0.7408, 0.6745, 0.5353], ["Si", 0.4309, 0.1134, 0.3022], ["O", 0.3356, 0.1482, 0.9376], ["Ho", 0.0677, 0.6647, 0.274], ["O", 0.6398, 0.9588, 0.5135], ["O", 0.5367, 0.7416, 0.9197], ["Si", 0.7763, 0.3021, 0.1809], ["Ho", 0.2391, 0.9034, 0.3755], ["Ho", 0.6806, 0.0078, 0.121], ["O", 0.0669, 0.2708, 0.3726], ["Ho", 0.5604, 0.8645, 0.3558], ["O", 0.4035, 0.7365, 0.3735], ["O", 0.6418, 0.9301, 0.7545], ["O", 0.0699, 0.8259, 0.6805], ["O", 0.7694, 0.0929, 0.6501], ["O", 0.3576, 0.4872, 0.0421], ["O", 0.5219, 0.7838, 0.1586], ["O", 0.3881, 0.0582, 0.6753], ["O", 0.6349, 0.5877, 0.0752], ["O", 0.2359, 0.3381, 0.1758], ["O", 0.7159, 0.8063, 0.0406], ["O", 0.9234, 0.0617, 0.4236], ["O", 0.5645, 0.0799, 0.2743], ["O", 0.1045, 0.7836, 0.4285], ["O", 0.564, 0.191, 0.8202], ["Ho", 0.9683, 0.8944, 0.5116], ["O", 0.4403, 0.3692, 0.6844], ["O", 0.1286, 0.5733, 0.7262], ["Si", 0.3943, 0.7353, 0.8813], ["Si", 0.3571, 0.3906, 0.1442], ["O", 0.3821, 0.6103, 0.798], ["O", 0.8716, 0.5093, 0.5574], ["O", 0.8844, 0.7374, 0.4274], ["O", 0.9677, 0.8007, 0.1807], ["O", 0.8177, 0.5266, 0.9477], ["O", 0.5169, 0.6758, 0.5704], ["O", 0.0673, 0.3378, 0.6859], ["O", 0.1243, 0.1013, 0.73], ["O", 0.1489, 0.0008, 0.5185], ["O", 0.7274, 0.3493, 0.0515], ["Ho", 0.7453, 0.2076, 0.8097], ["Ho", 0.5581, 0.3914, 0.3831], ["O", 0.9074, 0.5594, 0.241], ["O", 0.9354, 0.9228, 0.8573], ["O", 0.7923, 0.3646, 0.71], ["O", 0.8294, 0.2936, 0.478], ["Ho", 0.2365, 0.9511, 0.6851], ["O", 0.406, 0.2516, 0.3583], ["Ho", 0.9505, 0.4954, 0.7576], ["Ho", 0.9923, 0.1215, 0.2572], ["Si", 0.9133, 0.0507, 0.9425], ["Ho", 0.2302, 0.3656, 0.3682], ["O", 0.1121, 0.5761, 0.0988], ["O", 0.221, 0.7678, 0.2196], ["O", 0.81, 0.8506, 0.6333], ["O", 0.658, 0.6972, 0.3662], ["Ho", 0.7312, 0.1125, 0.4169], ["O", 0.7754, 0.159, 0.2102], ["O", 0.9341, 0.1779, 0.8818], ["Si", 0.4084, 0.1361, 0.0592], ["Ho", 0.4328, 0.1966, 0.5666], ["O", 0.5182, 0.0463, 0.0264]]}, "run_times": ["r²SCAN and HSE06 on the channel's crystal in our DFT code (4 atoms): 11 s on 16 vCPUs (Intel Xeon).", "melt, quench and vibrations of the glass with PET-MAD, 6 runs (106 atoms): 1,112 to 1,254 s each on 4 vCPUs (Intel Xeon).", "r²SCAN relaxation of the glass in our DFT code, 6 runs (106 atoms): 149 to 570 s each on 16 vCPUs (Intel Xeon).", "levels of the glass in our DFT code, once with HSE06 and twice with dielectric-dependent PBE0, 6 runs (106 atoms): 219 to 555 s each on 16 vCPUs (AMD EPYC, Intel Xeon).", "melt and quench of the insulator on the channel with PET-MAD, 10 runs (283 atoms): 516 to 6,582 s each on 16 vCPUs (AMD EPYC, Intel Xeon).", "r²SCAN relaxation of the stack in our DFT code, 10 runs (373 atoms): 454 to 994 s each on 16 vCPUs (Intel Xeon)."]}